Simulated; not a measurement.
{"formula": "Sr2EuI6", "space_group": "C2/m", "property": "one free layer's structure and bands, and the energy to peel it off the crystal", "method": {"name": "r²SCAN+rVV10, with HSE06 for the gap that is marked so", "program": "our DFT code", "known_error": "Layers with moments or a Hubbard U are all but untested against measurement, and in our tests of r²SCAN+rVV10 on others its exfoliation energies lay within the wide scatter of measurements for three crystals and 35% under the one measurement for a fourth, the gaps of 11 monolayers were on average a fifth narrower than tunnelling spectra give on a substrate (which itself narrows them), and the ionisation energies of three dichalcogenides were within 0.15 eV of the usual values on a substrate, so that with the narrow gaps their affinities came out 0.4 to 0.6 eV too large, while wide-gap BN's ionisation energy was 1.5 eV too small. Those tests were all without HSE06."}, "notes": ["Here k is in the reciprocal vectors of the layer's cell.", "The layer's other figures leave out spin–orbit coupling.", "The free layer keeps the order of spins that it has within the crystal, and no other was tried.", "The shortest contact between the crystal's layers is I–I.", "The layer was relaxed with about 14 Å of vacuum between its images, keeping its symmetry, and wasn't tested for distortions or unstable vibrations. Its cell is converged to about 0.3% by its stress, with any steps made between relaxations in fixed cells.", "The space group and the ground state are the bulk crystal's, as are the sizes of the errors in the later notes, though their warnings about the method hold for the layer too.", "The remaining notes are on the crystal's structure and ground state.", "r²SCAN can make the volume of a compound of divalent Eu 5% too small.", "r²SCAN puts europium's filled 4f states too high, so the real gap may be much wider than r²SCAN's.", "With spin–orbit coupling a gap in r²SCAN+rVV10 is usually too narrow, so it needn't be nearer the real one than the gap without.", "r²SCAN+rVV10 can choose the wrong magnetic order, or give one to a crystal that really has none."], "caution": "Some of these results are doubtful; see the notes after them.", "structure": {"free_layer": {"layer_group_in_its_standard_setting": "c2/m11", "cell": {"a": 4.711, "b": 12.472, "gamma": 100.89}, "columns": ["element", "x", "y", "height_Å", "moment_within_its_sphere_μB"], "atoms": [["Sr", 0.3339, 0.6679, -0.004, 0.0], ["Sr", 0.6661, 0.3321, 0.004, 0.0], ["Eu", 0.0, 0.0, 0.0, 6.93], ["I", 0.8903, 0.7806, -1.82, -0.01], ["I", 0.2222, 0.4443, -1.819, 0.0], ["I", 0.5543, 0.1086, -1.806, -0.02], ["I", 0.4457, 0.8914, 1.806, -0.02], ["I", 0.7778, 0.5557, 1.819, 0.0], ["I", 0.1097, 0.2194, 1.82, -0.01]], "relaxed_in": "r²SCAN+rVV10"}, "bulk_crystal": {"cell": {"a": 19.487, "b": 4.726, "c": 8.846, "beta": 97.41}, "sites": [["Sr", "4i", 0.3337, 0, 0.6685], ["Eu", "2a", 0, 0, 0], ["I", "4i", 0.1675, 0, 0.075], ["I", "4i", 0.1645, 0, 0.5876], ["I", "4i", 0.5028, 0, 0.7483]], "relaxed_in": "r²SCAN+rVV10", "starting_structure": "a guess, made by putting other elements into another crystal's structure, and relaxing or resizing it with learned potentials"}}, "values": {"exfoliation_energy_meV_per_Å2": 9.5, "exfoliation_energy_meV_per_atom": 61, "layer_band_gap_eV": 1.44, "layer_gap_is_direct": null, "layer_least_direct_gap_within_one_spin_eV": 1.44, "layer_least_direct_gap_at": "k = (0, 0.5)", "layer_band_gap_hse06_eV": 3.51, "layer_band_gap_with_spin_orbit_eV": 1.17, "layer_ionisation_energy_eV": 4.27, "layer_electron_affinity_eV": 2.83, "layer_magnetic_order": "ferromagnetic", "layer_net_moment_μB_per_formula_unit": 7.0, "layer_thickness_between_outermost_nuclei_Å": 3.64, "layer_strain_when_freed_percent": -0.3, "layer_spacing_in_the_crystal_Å": 6.96, "shortest_contact_between_layers_Å": 4.3}, "ground_state": {"method": "r²SCAN+rVV10", "program": "our DFT code", "energy_above_hull_meV_per_atom": 14, "magnetic_order": "ferromagnetic", "kind_of_order_is_decided_in_this_method": false}, "notes_on_the_results": {"notes": ["The layer's gap comes out indirect, with its valence top at Γ and its conduction bottom at k = (0, 0.5), but by under 0.1 eV, too little for the method to settle.", "In HSE06, by our DFT code, at the same positions and without spin–orbit coupling, the layer's gap is 3.51 eV. With divalent europium this gap depends on the code: VASP's is usually about 0.3 eV narrower than our DFT code's. The crystal's gap in HSE06 is 3.29 eV.", "In our DFT code's r²SCAN+rVV10, the layer's gap is 1.17 eV with spin–orbit coupling and 1.44 eV without. The run with the coupling was started with the spins along the layer's normal.", "The remaining notes are on the crystal's structure and ground state.", "Learned potentials relaxed some other structures of this formula and put them higher, and DFT didn't calculate them, so one may still be lower.", "The magnetic order is undecided, since the lowest states are too close to rank with confidence.", "The gap depends on the order: in r²SCAN+rVV10 and on the same k-points, another state, with opposed spins and no net moment, has a gap that is 0.08 eV wider."]}, "run_times": {"this_property": ["Our DFT code, r²SCAN+rVV10 single point, 7 runs (9 atoms, spin-polarised): from 17 s (40 k-points) to 44 s (10 k-points, cell with vacuum) on 4 vCPUs, summing to 3.1 min.", "Our DFT code, r²SCAN+rVV10 single point, 7 runs (9 atoms, 40 k-points, spin-polarised): 6 to 16 s each on 16 vCPUs, summing to 79 s.", "Our DFT code, r²SCAN+rVV10 relaxation in a fixed cell, 4 runs (9 atoms, 10 k-points, spin-polarised, cell with vacuum, 4 steps): 10 to 23 s each on 16 vCPUs, summing to 66 s.", "Our DFT code, r²SCAN+rVV10 single point with band energies, 5 runs (9 atoms, 10 k-points, spin-polarised, cell with vacuum): from 28 s (bands at 15 k-points) to 81 s (bands at 71 k-points) on 16 vCPUs, summing to 4.5 min.", "Our DFT code, HSE06 single point with band energies (9 atoms, 5 k-points, bands at 7 k-points, spin-polarised, cell with vacuum): 41 s on 32 vCPUs (Intel Xeon).", "Our DFT code, HSE06 single point with band energies (9 atoms, 25 k-points, bands at 6 k-points, spin-polarised): 1.8 min on 16 vCPUs (Intel Xeon).", "Our DFT code, r²SCAN+rVV10+SOC single point with band energies, 2 runs (9 atoms, 10 k-points, cell with vacuum): 28 s (with a search for the band edges over many further k-points) and 1.9 min (bands at 15 k-points) on 16 vCPUs (AMD EPYC).", "Together these used 3.5 vCPU-hours."]}}